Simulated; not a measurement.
{"formula": "MgIn2P2", "space_group": "P6_3/mmc", "property": "relaxed structure and formation energy", "method": {"name": "r²SCAN", "program": "dft", "known_error": "On compounds other than oxides and halides in our tests, it missed measured formation enthalpies by 0.06 eV per atom and volumes by 1.6% on average. Its competing phases and elements may have used any of our builds. Put on one zero, their energies agreed within 0.13 meV per atom in nine of ten, but about one magnetic run in fifty ended in another state."}, "notes": ["A learned potential took the relaxation's first steps, and DFT finished it. No distortion of lower symmetry was looked for, except any that an order of spins or orbitals brings, so the crystal may be unstable against one.", "The hull is built from a list of measured and predicted phases of these elements, in the same method. Most of those were relaxed by a learned potential and then loosely by DFT, which in a few left the potential's cell as it was.", "The states at the Fermi level are averaged over about 0.1 eV.", "Our list of phases has no other structure of this formula, so none was compared."], "values": {"formation_energy_eV_per_atom": -0.418, "energy_above_hull_meV_per_atom": 58, "cohesive_energy_eV_per_atom": 3.07, "band_gap_eV": 0.0, "states_at_fermi_level_per_eV_per_atom": 0.05, "unenhanced_sommerfeld_coefficient_mJ_per_K2_per_mol_of_atoms": 0.11, "density_g_per_cm3": 4.6, "volume_Å3_per_atom": 22.81, "magnetic_order": "none", "dimensions_of_bonding": 3, "is_polar": false, "nearest_neighbours_Å": {"In–P": 2.6, "Mg–P": 2.77}, "neighbours": {"Mg": "6 P at 2.77 Å [MgP₆ octahedron]", "In": "3 P at 2.60 Å and 1 In at 2.80 Å [InP₃, with angles of 98°]", "P": "3 In at 2.60 Å and 3 Mg at 2.77 Å"}, "shortest_distances_of_other_pairs_Å": {"Mg–In": 3.65, "Mg–Mg": 3.93}, "lowest_mixture_of_other_formulas": [{"formula": "InP", "space_group": "F-43m", "share_of_atoms": 0.533, "formation_energy_eV_per_atom": -0.378, "structure_is_from": "the Materials Project"}, {"formula": "Mg3P2", "space_group": "Ia-3", "share_of_atoms": 0.333, "formation_energy_eV_per_atom": -0.824, "structure_is_from": "the Materials Project"}, {"formula": "In", "share_of_atoms": 0.133}], "energy_above_that_mixture_meV_per_atom": 58}, "structure": {"cell": {"a": 3.933, "c": 17.026}, "sites": [["Mg", "2a", 0, 0, 0], ["In", "4f", "1/3", "2/3", 0.1677], ["P", "4f", "1/3", "2/3", 0.5929]], "relaxed_in": "r²SCAN", "before_relaxation": {"source": "a guess, made by putting other elements into another crystal's structure, and relaxing or resizing it with learned potentials", "space_group": "P6_3/mmc", "cell": {"a": 3.938, "c": 17.006}, "sites": [["Mg", "2a", 0, 0, 0], ["In", "4f", "1/3", "2/3", 0.1679], ["P", "4f", "1/3", "2/3", 0.593]]}}, "notes_on_the_results": {"notes": ["Through its 6 P, Mg shares edges with 6 Mg and 6 In, and corners with 6 In. Through its 3 P, In shares edges with 3 Mg, and corners with 3 Mg and 6 In (In–P–In 98°).", "The formation energy is relative to hcp Mg, tetragonal In and black P (measured enthalpies usually start from red P or else from white P, which lies higher).", "The relaxed crystal is itself among the listed phases, one built by analogy with a form of CaIn₂P₂.", "No moments survive from a start with parallel spins.", "It has no gap, as the valence and conduction bands overlap, by at least 0.29 eV."]}, "run_times": {"relaxation_and_ground_state": ["The learned potential PET-MAD, first guess at the structure, which DFT may not use (10 atoms): 14 s on 4 vCPUs (AMD EPYC).", "r²SCAN single point, 4 runs (10 atoms): from 6 s (162 k-points, light settings) to 13 s (72 k-points, spin-polarised) on 4 vCPUs (AMD EPYC), summing to 38 s.", "r²SCAN relaxation (10 atoms, 300 k-points, 5 steps): 9 s on 16 vCPUs (AMD EPYC).", "r²SCAN single point with band energies, 2 runs (10 atoms, 300 k-points): 9 s (bands at 114 k-points) and 10 s (bands at 288 k-points) on 16 vCPUs (AMD EPYC).", "r²SCAN single point with band energies (10 atoms, 300 k-points, bands at 9 k-points): 9 s on 4 vCPUs (AMD EPYC).", "Together these used 12 vCPU-minutes."]}}